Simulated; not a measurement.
{"formula": "LaCo4Si", "space_group": "Cmmm", "property": "magnetic moments under pressure", "method": {"name": "r²SCAN, from cells of slightly less and more volume with the shape and atoms relaxed, at 0 K", "program": "dft", "known_error": "In our tests of r²SCAN on three strongly magnetic metals, the net moment's fall with pressure was within 12% of the measured one in two of them, but three times too small in YFe₂, and in 29 crystals whose d ln m/d ln V was 1 or more, another meta-GGA found no magnetic order in half, and typically differed by a factor of two in the rest."}, "notes": ["The remaining notes are on the crystal's structure and ground state.", "r²SCAN puts the magnetic metals Cr, Fe and Co too low in energy beside many of their compounds, so one that has been made can seem unstable, most of all where that element is among its competing phases.", "r²SCAN can give a metal moments that are too large, or that the real one lacks, and can choose the wrong order."], "caution": "Some of these results are doubtful; see the notes after them.", "values": {"log_moment_slope_with_log_volume": 1.16, "hydrostatic_bulk_modulus_GPa": 116}, "structure": {"cell": {"a": 5.16, "b": 8.696, "c": 3.942}, "sites": [["La", "2a", 0, 0, 0], ["Co", "4f", 0.25, 0.25, 0.5], ["Co", "4i", 0, 0.3173, 0], ["Si", "2c", 0.5, 0, 0.5]], "relaxed_in": "r²SCAN", "starting_structure": "a guess, made by putting other elements into another crystal's structure, and relaxing or resizing it with learned potentials"}, "ground_state": {"method": "r²SCAN", "program": "dft", "energy_above_hull_meV_per_atom": 144, "magnetic_order": "antiferromagnetic"}, "notes_on_the_results": {"notes": ["With 2% less and more volume (steps of 0.02 in ln V), and the shape and atoms relaxed, in the same magnetic order, the pressure changes by +2.40 and −2.23 GPa, which is a bulk modulus of 116 GPa. Each 1% of volume changes a by 0.25%, b by 0.55% and c by 0.20%.", "The integral of the spin density's size, which is 1.30 μB per atom, changes by −2.39% when squeezed and by +2.26% when stretched, so d ln m/d ln V is 1.16.", "Its elastic constants didn't settle whether the structure is mechanically stable, and these results are for it with its symmetry kept."]}, "run_times": {"this_property": ["r²SCAN relaxation in a fixed cell, 6 runs (12 atoms, 504 k-points, spin-polarised): from 27 s (2 steps) to 60 s (3 steps) on 16 vCPUs (Intel Xeon), summing to 4.0 min."]}}